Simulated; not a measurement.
{"formula": "CoNi", "space_group": "P4/mmm", "property": "magnetocrystalline anisotropy and orbital moments", "method": {"name": "r²SCAN with spin–orbit coupling, in the projected form, by second variation, summed by tetrahedra", "program": "dft", "known_error": "On 20 ferromagnetic metals in our tests, given their measured structures and orders, it had the measured easy direction for 16 and the anisotropy constant within a factor of two for 10, but another order can reverse its sign. r²SCAN has no unique form for spins that can tilt. On 60 random magnets with small cells, in the DFT code but with smearing, older PAW data and coarser k-meshes, the spin–orbit part in its multicollinear form, which we trust less, differed from the projected form's by a median of 21%, and had the other sign for 6. In the projected form, second variation came within 10% of self-consistent runs for 56 of the 58 of those that had both."}, "notes": ["The anisotropy field is 2K/M, the magnetic hardness is √(K/μ₀M²), and the bound on the energy product is for a coercivity as large as that field.", "The anisotropy is for 0 K, and includes the dipolar energy. We haven't tested the orbital moments against measurements.", "The remaining notes are on the crystal's structure and ground state.", "r²SCAN puts the magnetic metals Cr, Fe and Co too low in energy beside many of their compounds, so one that has been made can seem unstable, most of all where that element is among its competing phases.", "r²SCAN can give a metal moments that are too large, or that the real one lacks, and can choose the wrong order."], "structure": {"cell": {"a": 2.43, "c": 3.602}, "sites": [["Co", "1a", 0, 0, 0], ["Ni", "1d", 0.5, 0.5, 0.5]], "relaxed_in": "r²SCAN", "starting_structure": "a calculated one from the Alexandria database"}, "values": {"anisotropy_constant_MJ_per_m3": 0.7, "anisotropy_energy_meV_per_magnetic_atom": 0.046, "easy_axis": "c", "direction_is_clear_of_the_k_point_error": true, "anisotropy_field_T": 1.2, "magnetic_hardness_parameter": 0.66, "bound_on_the_energy_product_kJ_per_m3": 398, "spin_magnetisation_T": 1.41, "orbital_moments_μB": {"spins along c": {"Co": 0.079, "Ni": 0.048}, "spins along a": {"Co": 0.073, "Ni": 0.039}}}, "measured": ["Measured on Co0.5Ni0.5 (alloy, Fm-3m): magnetic anisotropy constant -0.0108 MJ/m³ (293 K, K1; composition in %).", "Measured on Co0.5Ni0.5 (alloy, fcc, Fm-3m): saturation moment per atom 1.173 μB (298 K).", "Measured on NiCo (Fm-3m): saturation moment per atom 1.2 μB (extrapolated to 0 K and infinite field, magnetic induction)."], "ground_state": {"method": "r²SCAN", "program": "dft", "energy_above_hull_meV_per_atom": 12, "magnetic_order": "ferromagnetic"}, "notes_on_the_results": {"notes": ["Spin–orbit coupling is added to the collinear state by second variation. In r²SCAN the spin moments within atomic spheres are Co 2.01, Ni 0.78 μB. The magnetic atoms are taken to be those of Co and Ni.", "The easy axis is c. Spins at right angles to it, along a, cost 0.046 meV per magnetic atom more, so K = 0.70 MJ/m³, to within about 0.06 from the k-points and how they are summed.", "In meV per magnetic atom, the energy along a less that along c is made of +0.054 from spin–orbit coupling in second variation with smearing, +0.000 from removing the smearing and −0.007 from the dipolar fields between the atoms (without a sample's shape). Half the change in each element's spin–orbit energy is Co +0.005, Ni +0.049. That splits what two elements cause together equally between them, and would add up to the first part if second order were exact.", "Orbital moments are means over a site's atoms, projected on orthogonalised (Löwdin) atomic orbitals, in second variation, and positive where parallel to the atom's spin.", "The dipolar part is summed over the spin density of the run without spin–orbit coupling. It leaves out each atom's field on itself, taking an atom to be all the points that lie nearest to it.", "In its projected form, r²SCAN sees the spin density only along the direction that is being tested, so a tilt of the spins away from that direction has no exchange field.", "The finest k-mesh has 13,824 points. The directions' energies are summed on it by tetrahedra, which have no smearing but converge more slowly with the k-mesh. The density, the spin and orbital moments and the elements' shares have a Gaussian smearing of 0.1 eV. The PAW data and the cutoff, of 561 eV, are the defaults of the DFT code.", "The remaining notes are on the crystal's structure and ground state.", "The crystal lies 12 meV per atom above another structure of this formula, one from our own calculations in space group Pmma."]}, "run_times": {"this_property": ["r²SCAN single point (2 atoms, 1,728 k-points, spin-polarised): 13 s on 4 vCPUs (Intel Xeon).", "NumPy and SciPy, dipolar sum over the spin density: 3 s on 4 vCPUs (Intel Xeon).", "r²SCAN single point with force-theorem magnetic anisotropy, continued from the converged state (2 atoms, 1,728 k-points, 13,824-point k-mesh for the non-self-consistent bands, spin-polarised): 68 s on 4 vCPUs (Intel Xeon).", "Together these used 5.6 vCPU-minutes."]}}